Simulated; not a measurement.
{"formula": "KGd2AgS4", "space_group": "Cmcm", "property": "altermagnetism and spin splitting", "method": {"name": "r²SCAN", "program": "dft", "known_error": "Its classing of a given order agreed with a second analysis for all 137 antiferromagnets in our tests, so it is as sure as the calculated order and structure."}, "notes": ["In the calculated order, spins are opposed in all of the Gd–Gd pairs at 4.03 Å and in none at 4.07 Å. The real crystal's pattern can be another.", "The remaining notes are on the crystal's structure and ground state.", "The gap in r²SCAN is typically 20 to 30% too narrow, by our tests.", "r²SCAN can choose the wrong magnetic order, or give one to a crystal that really has none."], "values": {"is_altermagnet": false, "largest_spin_moment_within_a_sphere_μB": 6.96, "best_other_order_less_best_altermagnet_meV_per_magnetic_atom": -3.1}, "structure": {"cell": {"a": 4.075, "b": 13.537, "c": 14.222}, "sites": [["K", "4c", 0, 0.1156, 0.25], ["Ag", "4c", 0, 0.8368, 0.25], ["Gd", "8f", 0, 0.3679, 0.065], ["S", "4a", 0, 0, 0], ["S", "4c", 0, 0.4434, 0.25], ["S", "8f", 0, 0.2649, 0.6034]], "relaxed_in": "r²SCAN", "starting_structure": "a calculated one, made by putting other elements into a structure from the Materials Project or the Crystallography Open Database and relaxing it with the learned potential PET-OMat"}, "ground_state": {"method": "r²SCAN", "program": "dft", "energy_above_hull_meV_per_atom": 9, "magnetic_order": "antiferromagnetic"}, "notes_on_the_results": {"notes": ["It isn't an altermagnet, since an inversion takes one spin's atoms to the other's, which makes the two spins' bands the same at every k-point. Of the orders that were searched, the best altermagnet lies 3.1 meV per Gd higher. That compares the best order of each sort on the structure and k-points of the search's rougher runs, and so leaves out what each gains by relaxing."]}}